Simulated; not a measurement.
{"fragment": "Sc(CH3C(O)CHC(CH2)O)(acac)", "formula": "ScC10H13O4", "abbreviations": {"acac": "acetylacetonate, C5H7O2"}, "face": "ScSi(010)", "about": "Part of a network of reactions for the thermal atomic layer deposition of ScSi on itself. The slab was cut from the crystal at rev-vdW-DF2's lattice (a = 3.975, b = 9.870, c = 3.658 Å), and is 7.6 Å thick, with its lowest 50% of atoms held and Sc and Si outermost. In rev-vdW-DF2 it had the lowest surface energy of 26 endings of 9 low-index faces that aren't polar, each in its smallest cell, at chemical potentials midway between those of the film's equilibria with its two neighbouring solids. In rev-vdW-DF2's tests of this slab with Cl, CO and an adatom, a finer k-mesh than the energies' moved an energy of adsorption by up to 0.01 eV (0.6%), a wider cell (where the site was the same) by 0.007 eV (0.3%), and more held layers by 0.02 eV (1.1%), where the percentages are of those energies' mean size. Its low work function can bring the program's warning of density in the vacuum, but 7.5 Å more vacuum moved the energies of HN(CH₃)₂, CH₃ and Br by at most 0.001 eV (0.1% of their binding).", "method": "Plane-wave PAW DFT. rev-vdW-DF2 made the structures and vibrations, from starts that learned potentials proposed, and r²SCAN+rVV10, optB88-vdW and RPBE are single points on those structures. optB88-vdW is close kin to rev-vdW-DF2, so their agreement shows little, and RPBE has no dispersion, so it binds large fragments too weakly. A star marks what is adsorbed. Each fragment is alone in its cell on a clean face, where a film that grows is crowded and rough. Energies are electronic, with no zero-point energy unless they say so. The slab is Sc44Si44, with its lowest 44 atoms held, in a cell of 1.60 nm² by 25 Å, with a dipole correction. Its k-mesh is 2×2 shifted for structures and 2×2 shifted for energies, which are extrapolated from a Gaussian smearing of 0.2 eV. Each energy had a search for lower electronic states. rev-vdW-DF2's also tested for a magnet, and the other methods have spin only where it found one. Free molecules and solids were relaxed in rev-vdW-DF2 too, in cells and meshes of their own, and each method has one cutoff for them and the slab. Atoms count as bonded within 1.22 times the sum of their covalent radii plus 0.1 Å, and hollows of different stacking aren't told apart. Wavenumbers are with the slab held still, so by the reduced mass the stretch of a bond to one of its atoms is too low, by up to about half where that atom is much the lighter.", "search": "The learned potential PET-MAD relaxed 112 starts, which were made by docking it at random sites. It then tried 96 changes to the lowest. Another learned potential relaxed 144 more starts. DFT relaxed 4 of the proposed structures.", "known_errors": ["Against 9 binding energies of H, O and small molecules on Ru, Rh and Ir, derived from measurements, the mean absolute error was 0.33 eV (29% of the mean size) in rev-vdW-DF2, 0.49 (43%) in r²SCAN+rVV10, 0.33 (29%) in optB88-vdW and 0.29 (25%) in RPBE. In rev-vdW-DF2, all of them were too strong. RPBE's error is mostly that of NH₃ and two alkanes, which it binds too weakly or not at all. In rev-vdW-DF2, 7 differences between them of over 0.2 eV (0.61 on average) were 25% off, and 100% had the right sign. So rev-vdW-DF2 missed our pass mark (0.2 eV and 25%, with differences under 50% off and 85% right in sign). Trends between faces are barely tested. No measured case had a halogen, a precursor or a large ligand, or was on Mo or a compound.", "In all 26 whole reactions that were checked against tabulated enthalpies (of metal halides, carbonyls and RuO₄), all four methods put the way from the gaseous precursor to the film too far uphill, by a mean 1.6 to 1.9 eV a molecule (47% to 57% of the mean size). Their spread doesn't show this error, and how it's shared among the steps is unknown.", "A random 75 early fragments were searched again, about three times as hard and from another seed. In rev-vdW-DF2 that found a state over 0.1 eV lower (3% of a mean formation energy) in 6 of them, by at most 0.8 eV. The larger ones among them had had about 50 to 65 starts on PET-MAD, where later ones have 112."], "first_starts_that_became_something_else_on_PET-MAD": {"Sc(CH3C(O)CHC(CH3)(O)CH2C(O)CHC(CH3)O)*": 1}, "formation_energy_eV": {"reaction": "Sc(solid) + 10 CH4(g) + 4 H2O(g) → Sc(CH3C(O)CHC(CH2)O)(acac)* + 17.5 H2(g)", "rev-vdW-DF2": 1.62, "r²SCAN+rVV10": 2.59, "optB88-vdW": 0.91, "RPBE": 5.74, "range": "4.83 eV, 178% of their mean size (1.68 eV without RPBE)", "signs": "agree"}, "in_rev-vdW-DF2": {"bonded": "Sc to 4 Sc and 1 Si; C to 1 Sc; O to 1 Sc (×4)", "bonds_to_the_slab_Å": {"Sc1–Si(s)": [2.73], "Sc1–Sc(s)": [3.3, 3.31, 3.38, 3.41], "C2–Sc(s)": [2.67], "O6–Sc(s)": [2.16], "O14–Sc(s)": [2.14], "O20–Sc(s)": [2.02], "O28–Sc(s)": [2.02]}, "own_bonds_Å": {"C2–C5": 1.39, "Sc1–O6": 2.19, "C5–O6": 1.35, "C5–C7": 1.45, "C7–C9": 1.37, "C9–C10": 1.5, "Sc1–O14": 2.15, "C9–O14": 1.35, "Sc1–C19": 2.33, "C15–C19": 1.5, "Sc1–O20": 2.19, "C19–O20": 1.36, "Sc1–C21": 2.39, "C19–C21": 1.42, "Sc1–C23": 2.32, "C21–C23": 1.42, "C23–C24": 1.5, "Sc1–O28": 2.18, "C23–O28": 1.36}, "bader_charge_e": -1.53, "bader_charges_e": {"Sc1": 1.69, "C2": -0.26, "C5": 0.58, "O6": -1.25, "C7": -0.05, "C9": 0.56, "C10": 0.01, "O14": -1.25, "C15": 0.04, "C19": 0.42, "O20": -1.25, "C21": -0.12, "C23": 0.41, "C24": 0.04, "O28": -1.25}, "work_function_eV": {"clean": 2.94, "with_it": 2.88}, "d_band_centre_of_the_bonded_atoms_when_clean_eV": 1.38, "largest_move_of_a_slab_atom_Å": 0.2, "wavenumbers_cm-1": "63 65 77 82 94 107 130 138 163 168 171 174 181 196 206 214 229 248 250 280 293 318 324 384 388 398 413 418 431 474 506 522 529 615 631 647 668 698 795 829 886 890 899 931 979 984 999 1011 1013 1017 1019 1139 1146 1246 1265 1293 1303 1312 1351 1356 1361 1362 1413 1414 1416 1426 1436 1447 1479 1509 1569 2904 2906 2917 2948 2950 2969 3019 3021 3021 3029 3079 3086 3112", "poses_and_their_eV_above_it_on_the_structures_mesh": [["Sc to 4 Sc and 1 Si; C to 1 Sc; O to 1 Sc (×4)", 0.0], ["Sc to 4 Sc and 1 Si; O to 1 Sc (×4)", 0.16], ["Sc to 4 Sc and 1 Si; C to 1 Sc (×3); O to 1 Sc (×4)", 0.4]], "structure_Å": "Sc1 0.00 0.00 2.16; C2 -4.42 -0.77 2.54; H3 -5.06 -1.49 3.05; H4 -4.81 0.24 2.39; C5 -3.05 -0.97 2.59; O6 -2.19 -0.02 2.15; C7 -2.51 -2.20 3.13; H8 -3.20 -2.80 3.72; C9 -1.25 -2.71 2.95; C10 -0.80 -3.99 3.61; H11 0.06 -3.78 4.27; H12 -1.60 -4.45 4.20; H13 -0.45 -4.70 2.84; O14 -0.31 -2.13 2.18; C15 2.57 -1.29 4.22; H16 3.67 -1.18 4.21; H17 2.34 -2.26 3.76; H18 2.24 -1.30 5.27; C19 1.93 -0.18 3.45; O20 2.18 -0.18 2.11; C21 1.17 0.85 4.05; H22 1.00 0.72 5.12; C23 0.39 1.88 3.46; C24 -0.48 2.81 4.24; H25 -1.49 2.86 3.80; H26 -0.07 3.83 4.23; H27 -0.58 2.49 5.29; O28 0.46 2.13 2.12; Si(s) 0.13 0.07 -0.57; Sc(s) 0.46 2.71 0.19; Sc(s) 2.75 -0.43 0.19; Sc(s) -2.51 0.58 0.10; Sc(s) -0.14 -2.59 0.10; Sc(s) -5.36 -1.49 0.15"}, "run_times": ["a search for a fragment's poses with the learned potential PET-MAD (116 atoms): 1,931 s on 16 vCPUs (AMD EPYC).", "relaxations with a learned potential, and not DFT (116 atoms): 48 s on one shared H100.", "rev-vdW-DF2 relaxation of a slab, 5 runs (88 to 116 atoms): 95 to 1,137 s each on 16 vCPUs (AMD EPYC, Intel Xeon).", "rev-vdW-DF2 single point on a slab, with a search for lower electronic states, 3 runs (88 to 116 atoms): 84 to 279 s each on 16 vCPUs (AMD EPYC, Intel Xeon).", "r²SCAN+rVV10 single point on a slab, with a search for lower electronic states, 2 runs (88 to 116 atoms): 126 to 283 s each on 16 vCPUs (AMD EPYC, Intel Xeon).", "optB88-vdW single point on a slab, with a search for lower electronic states, 2 runs (88 to 116 atoms): 48 to 207 s each on 16 vCPUs (Intel Xeon).", "RPBE single point on a slab, with a search for lower electronic states, 2 runs (88 to 116 atoms): 42 to 62 s each on 16 vCPUs (AMD EPYC, Intel Xeon).", "rev-vdW-DF2 force constants of an adsorbate by finite differences in the DFT code, 5 runs (116 atoms): 921 to 1,465 s each on 16 vCPUs (AMD EPYC, Intel Xeon)."]}